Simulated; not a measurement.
{"formula": "Ti2NbGe6", "space_group": "C222", "property": "relaxed structure and formation energy", "method": {"name": "r²SCAN", "program": "dft", "known_error": "On alloys and other crystals with few anions or none in our tests, it missed measured formation enthalpies by 0.05 eV per atom and volumes by 1.5% on average. Its competing phases and elements may have used any of our builds. Put on one zero, their energies agreed within 0.13 meV per atom in nine of ten, but about one magnetic run in fifty ended in another state."}, "notes": ["A learned potential took the relaxation's first steps, and DFT finished it. No distortion of lower symmetry was looked for, except any that an order of spins or orbitals brings, so the crystal may be unstable against one.", "The hull is built from a list of measured and predicted phases of these elements, in the same method. Most of those were relaxed by a learned potential and then loosely by DFT, which in a few left the potential's cell as it was.", "In our tests the cohesive energies of 22 transition metals missed by 0.4 eV per atom on average, and a compound carries its elements' errors in proportion.", "The states at the Fermi level are averaged over about 0.1 eV.", "A label such as Ge1 counts that element's sites, in the structure's order.", "The formation energy is relative to ω-Ti (lower in r²SCAN than its usual form), bcc Nb and diamond Ge.", "Our list of phases has no other structure of this formula, so none was compared."], "values": {"formation_energy_eV_per_atom": -0.374, "energy_above_hull_meV_per_atom": 35, "cohesive_energy_eV_per_atom": 4.72, "band_gap_eV": 0.0, "states_at_fermi_level_per_eV_per_atom": 0.32, "unenhanced_sommerfeld_coefficient_mJ_per_K2_per_mol_of_atoms": 0.75, "density_g_per_cm3": 7.25, "volume_Å3_per_atom": 15.89, "magnetic_order": "none", "dimensions_of_bonding": 3, "is_polar": false, "nearest_neighbours_Å": {"Ge–Ge": 2.65, "Ti–Ge": 2.67, "Nb–Ge": 2.7}, "neighbours": {"Ti": "10 Ge at 2.67 to 2.88 Å, 2 Nb at 3.34 Å and 2 Ti at 3.35 Å", "Nb": "10 Ge (4 at 2.70 and 6 at 2.85 Å) and 4 Ti at 3.34 Å", "Ge1": "2 Ti at 2.67 Å, 5 Ge (2 at 2.67 and 3 at 2.85 Å) and 3 Nb at 2.85 Å", "Ge2": "5 Ge at 2.65 to 2.90 Å, 4 Ti at 2.67 to 2.88 Å and 1 Nb at 2.70 Å"}, "lowest_mixture_of_other_formulas": [{"formula": "Ti3Nb2Ge4", "space_group": "Pnma", "share_of_atoms": 0.4, "formation_energy_eV_per_atom": -0.669, "structure_is_by_analogy": true}, {"formula": "Ge", "share_of_atoms": 0.4}, {"formula": "Ti4NbGe4", "space_group": "Pnma", "share_of_atoms": 0.2, "formation_energy_eV_per_atom": -0.708, "structure_is_by_analogy": true}], "energy_above_that_mixture_meV_per_atom": 35}, "structure": {"cell": {"a": 4.939, "b": 8.537, "c": 6.784}, "sites": [["Ti", "4k", 0.25, 0.25, 0.6673], ["Nb", "2a", 0, 0, 0], ["Ge", "4g", 0, 0.3333, 0], ["Ge", "8l", 0.2444, 0.417, 0.3352]], "relaxed_in": "r²SCAN", "before_relaxation": {"source": "a calculated one from the Alexandria database", "space_group": "C222", "cell": {"a": 4.969, "b": 8.592, "c": 6.836}, "sites": [["Ti", "4k", 0.25, 0.25, 0.6669], ["Nb", "2a", 0, 0, 0], ["Ge", "4g", 0, 0.333, 0], ["Ge", "8l", 0.2457, 0.4164, 0.3356]]}}, "notes_on_the_results": {"notes": ["The relaxed crystal is itself among the listed phases, one from Alexandria.", "No lower state came from starting with parallel or opposed spins."]}, "run_times": {"relaxation_and_ground_state": ["The learned potential PET-MAD, first guess at the structure, which DFT may not use (9 atoms): 13 s on 4 vCPUs (Intel Xeon).", "r²SCAN single point, 8 runs (9 atoms): from 11 s (240 k-points, light settings) to 27 s (640 k-points) on 4 vCPUs (AMD EPYC), summing to 2.4 min.", "r²SCAN single point, 5 runs (spin-polarised, light settings): from 13 s (9 atoms, 240 k-points) to 19 s (18 atoms, 120 k-points) on 16 vCPUs (AMD EPYC), summing to 85 s.", "r²SCAN relaxation, 2 runs (9 atoms): 15 s (288 k-points, 6 steps) and 15 s (640 k-points, 4 steps) on 16 vCPUs (AMD EPYC).", "r²SCAN single point with band energies (9 atoms, 320 k-points, bands at 246 k-points): 16 s on 16 vCPUs (AMD EPYC).", "Together these used 45 vCPU-minutes."]}}